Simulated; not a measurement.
{"material": "amorphous Ge₂₂Sb₂₂Se₃₄Te₂₂", "nominal_atomic_percent": {"Ge": 22.0, "Sb": 22.0, "Se": 34.0, "Te": 22.0}, "how_its_cells_were_made": "A learned potential (a NEP) cooled 6 melts of about 100 atoms (starting temperature 1200 K) at 0.7 K/ps, under 0.3 GPa, and another, PET-MAD, annealed them. VASP, in r²SCAN+rVV10 without spin, then relaxed each glass's atoms and volume at 0 K. The melts were cooled under a load, which was chosen to bring six trial glasses near their measured densities. So fast a quench leaves more disorder than a real glass has, and the composition may really crystallise or unmix.", "cell": "Number 6 of 6. One cell's values scatter about the glass's.", "atoms_in_the_cell": {"Ge": 22, "Sb": 22, "Se": 34, "Te": 22}, "structure": {"method": "A learned potential's quench, last relaxed in r²SCAN+rVV10 by our DFT code.", "cubic_cell_side_angstrom": 14.543, "positions_angstrom": {"Ge": [[8.8, 10.6, 8.05], [5.15, 2.73, 7.73], [9.12, 10.13, 5.34], [10.04, 3.93, 13.2], [4.83, 4.69, 4.87], [12.8, 9.94, 0.8], [10.45, 12.1, 4.43], [2.02, 2.35, 10.08], [11.67, 12.97, 0.7], [1.14, 14.2, 6.79], [6.86, 7.63, 4.92], [3.48, 0.23, 0.59], [7.84, 2.66, 5.66], [6.98, 11.67, 5.07], [12.41, 12.98, 6.03], [7.02, 8.53, 12.34], [2.7, 11.61, 5.08], [2.84, 5.38, 10.35], [14.35, 5.9, 12.89], [11.75, 4.7, 10.08], [11.38, 6.76, 0.15], [13.01, 10.66, 7.09]], "Sb": [[0.64, 8.98, 7.02], [1.27, 11.38, 14.34], [10.47, 2.83, 4.79], [11.17, 6.39, 6.94], [8.74, 0.36, 13.15], [9.39, 8.43, 10.96], [5.25, 1.85, 11.64], [1.64, 3.07, 4.97], [3.18, 7.62, 3.61], [0.71, 3.24, 0.74], [5.43, 6.14, 10.09], [2.98, 8.66, 12.63], [5.39, 11.92, 13.3], [7.87, 14.23, 2.68], [11.56, 12.44, 10.33], [0.14, 14.04, 12.53], [9.44, 1.61, 9.52], [3.57, 0.97, 4.1], [14.18, 1.15, 10.19], [4.95, 9.24, 7.22], [13.82, 6.64, 3.28], [8.07, 4.07, 2.04]], "Se": [[3.49, 6.69, 6.01], [8.27, 8.19, 8.64], [7.79, 2.76, 13.55], [3.47, 14.07, 6.38], [10.83, 1.05, 11.73], [9.65, 12.08, 2.09], [12.37, 6.82, 9.21], [6.27, 3.6, 9.88], [1.99, 4.15, 8.5], [1.66, 10.75, 11.86], [2.76, 14.3, 12.89], [8.9, 13.93, 5.08], [12.0, 11.13, 13.5], [6.61, 2.36, 3.6], [8.41, 8.76, 3.46], [2.63, 10.67, 7.58], [12.21, 10.15, 9.3], [6.77, 4.68, 6.54], [5.79, 14.17, 0.13], [1.63, 5.61, 2.72], [0.19, 1.8, 6.77], [5.15, 9.76, 4.7], [13.21, 11.74, 2.27], [11.13, 8.55, 1.7], [5.83, 6.16, 3.11], [9.14, 6.06, 14.35], [5.69, 12.95, 3.51], [13.44, 3.95, 11.57], [3.87, 0.86, 9.61], [7.0, 1.1, 7.27], [0.32, 12.84, 5.04], [12.37, 7.39, 12.63], [9.52, 4.72, 10.88], [2.67, 3.65, 12.03]], "Te": [[6.29, 11.79, 7.72], [9.67, 5.4, 4.02], [0.56, 8.72, 0.55], [14.23, 2.24, 3.17], [10.23, 13.66, 8.15], [3.66, 2.72, 1.23], [13.63, 5.37, 5.83], [9.02, 11.28, 11.02], [0.46, 13.17, 9.07], [7.31, 10.1, 14.44], [11.68, 8.84, 5.6], [0.91, 9.39, 4.25], [12.6, 4.79, 1.37], [5.85, 6.18, 12.86], [1.14, 7.31, 10.75], [13.57, 0.97, 0.02], [7.07, 14.28, 10.92], [11.57, 3.03, 8.1], [3.85, 10.52, 0.64], [10.13, 2.0, 2.09], [5.05, 9.44, 10.78], [2.03, 13.73, 2.49]]}}, "density": {"method": "The volume that VASP's r²SCAN+rVV10 gave after the learned potential's quench.", "known_error": "It was about 4% under the measured density in 32 chalcogenide glasses and films.", "g_per_cm3": 5.27}, "thermal_conductivity": {"method": "Calculated by the harmonic theory of Allen and Feldman, in r²SCAN+rVV10 without spin, by our plane-wave PAW DFT code. That relaxed the cell's atoms again at its volume, to 0.003 eV/Å, and found its force constants by perturbation theory, at 300 eV and Γ. They were interpolated to 4×4×4 wavevectors, with the long-ranged forces of the Born charges. A mode's diffusivity sums its couplings to the others by the heat flux, and we gave that sum's delta function a Gaussian's standard deviation of 0.34 meV, which is four spacings of the lower half of the modes. The modes have Bose–Einstein statistics, and the structure is frozen at every temperature. Anharmonicity, the long free paths of sound waves, any electrons' heat and a film's interfaces are left out.", "known_error": "It usually reads low, and it failed its check on changes. For about 35 chalcogenide glasses and films at room temperature, it gave a median of about 0.75 of the measured value, and 0.6 to 1.15 for eight in ten. Most bulk selenides read about 0.7, as did Ge₂Sb₂Te₅, the best-measured film, while one laboratory's films and two Te-rich glasses mostly read high. It followed the changes among bulk Ge–Ga–Se glasses, but among like tellurides it did worse than assuming none. Other temperatures are unchecked, and many such glasses soften or crystallise below 600 K.", "at_300_k_w_per_m_k": 0.155, "along_x_y_and_z_at_300_k_w_per_m_k": [0.152, 0.174, 0.138], "by_temperature_w_per_m_k": {"100 K": 0.142, "150 K": 0.15, "200 K": 0.153, "250 K": 0.154, "300 K": 0.155, "400 K": 0.156, "500 K": 0.156, "600 K": 0.156}}, "dielectric_response": {"method": "Perturbation theory in r²SCAN+rVV10 by our DFT code, on one shifted k-point, with the ions' part from the harmonic modes at Γ. One soft mode can dominate that part in a cell.", "known_error": "These weren't checked against measurements, and defect levels in a quenched cell's gap can inflate them. In 99 chalcogenide cells the electronic constant was a median 6% above that of a method in VASP, and the static one 9%. In this cell, the program warned that the k-points may be too few for this response.", "electronic_dielectric_constant": 12.9, "static_dielectric_constant": 31.5, "mean_born_charges_e": {"Ge": 2.23, "Sb": 2.85, "Se": -2.22, "Te": -1.64}}, "run_times": ["r²SCAN+rVV10 relaxation, perturbation theory with a field and Allen–Feldman sums in our DFT code (100 atoms): 915 s on 16 vCPUs (AMD EPYC)."]}